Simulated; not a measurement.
{"series": "Selective deposition: Mo(NtBu)₂(NMe₂)₂ [bis(tert-butylimido)bis(dimethylamido)molybdenum], with no inhibitor, on two surfaces. The first is each member in turn, and the second is amorphous SiO₂ with 4.1 OH per nm²", "what_changes": "the first surface", "about": "These values are gathered from the members' own records, and the series may have further members that aren't given here. A pair of members is compared in the methods that have both. The methods disagree on it if two put it in opposite orders, each by more than any stated margin, and it's otherwise too close to tell if one is within that margin. Signs are counted likewise. A percentage is null where the mean size is within the margin. Agreement between methods doesn't show that they're right.", "quantities": [{"quantity": "log₁₀ of the precursor's uptake on the first surface over that on the second, at 250 °C", "methods_and_checks": ["Plane-wave PAW DFT, on periodic slabs. Learned potentials quenched any glass and proposed the poses and paths, and r²SCAN+rVV10 refined the lowest, so it gives the structures, bond lengths and charges. The other functionals' energies are single points on those structures, with hybrids only where the slab has a gap. A lower pose or path may exist, and only a few sorts of first reaction were searched. Rates are by transition-state theory, with the precursor at 10 Pa, and some vibrations only estimated. They can't exceed the collisions, so methods that reach that limit agree whatever their barriers. The precursor's uptake is how often an empty site gains it for at least a second. Where the bound molecule stays that long, every collision is assumed to count, less any that a calculated saddle before that state turns back. Otherwise it's the collisions times the chance of its likeliest reaction that leaves its central atom there. It has a range where a product can fall back or carry that atom off, or where the whole molecule, if it ignored its neighbours, would fill most sites but leaves within a second, as the further step that uses that state up takes a second or no time. Where r²SCAN+rVV10 has a by-product leave within that second, its calculated exit is the further step, and gives no range. A method that gives a member such a range has no value for it, so the tallies leave it out, and can overstate the agreement. An H that splits off on a metal is assumed not to return. rev-vdW-DF2 and optB88-vdW are close kin, so their agreement shows little. A star marks what is bound to the surface, and ·H a molecule or ligand that has taken up a hydrogen. This method's transition states missed our check against measurements: r²SCAN+rVV10 put 18 of 19, mostly of small molecules on silicon and metals, lower against the gas than experiments do, and was off by 0.38 eV on average (76% of their mean size, or 3.7 decades in a rate at 250 °C), and rev-vdW-DF2 by 0.30 eV (59%). A second check judged r²SCAN+rVV10's mean errors by pass marks that we fixed beforehand. Its measurements are mostly of small molecules, and its desorptions mostly of weakly bound ones, near 200 K. The 55 free-energy barriers to desorption from metals were 22% off, mostly too high, which passes, but is no better than guessing one value for all (rev-vdW-DF2 was 30% off, mostly too low, and misses). Without Au and Ag r²SCAN+rVV10's error is 32%, which would miss. The 31 on bare oxides and graphite were 18% off, which passes (rev-vdW-DF2 was 29% off, and misses). The 20 prefactors of desorption were 1.5 decades off, mostly too high, which only just passes, but is no better than guessing one value for all. The 16 free-energy barriers to a first reaction on metals were 26% off, mostly too low, which misses (rev-vdW-DF2 was 26% off, mostly too low, and misses). The 14 free-energy barriers to a layer's decomposition on metals were 51% off, mostly too high, which misses, and is no better than guessing one value for all (rev-vdW-DF2 was 50% off, and misses). The worst was four times too high, in a perfect layer that left its fragments no free site, and 3 more layers gave no value. The 10 chances that a precursor reacts at a collision were 4.2 decades off, too high in 8, which misses, and is no better than guessing one value for all (rev-vdW-DF2 was 4.0 decades off, too high in 8, and misses). About half of those references are our estimates from the dose that saturates a face, whereas the calculation is for its best site. The 12 chances that H₂ or CH₄ reacts at a collision with a metal were 1.6 decades off, too high in 12, which passes (rev-vdW-DF2 was 1.0 decades off, too high in 10, and passes). The 43 full layers' densities were 27% off, which misses. On metals the outcome was right for 42 of 43 molecules that react on heating, and 18 of 27 that leave whole, which misses. Another 5 of its slowest cases hadn't ended. No rate was checked for a precursor of Mo, Ru or Hf, on a native oxide, or for any precursor on a layer. Such calculations failed our test of whether they predict a measured selectivity. A kinetic rule, which we fixed beforehand, turned their energies into a call of growth on one surface, on the other, or with no selectivity. It was right for 22 of 50 published cases (44%), where always saying “no selectivity” is right for 25. Of the 25 selective cases it got 6 and had 3 backwards, and it called 9 of the other 25 selective. Where all the functionals agreed it was right for 19 of 38. On 24 further cases it got 11, as does that same guess. This tests the slabs, the energies and that rule together, and says nothing of any one energy's accuracy. The simpler comparisons of rates that are given here weren't tested themselves, and neither they nor the methods' agreement should be read as a forecast of whether or where a film grows. Each surface is one small, ideal patch, which is taken to stay as it is. A rate is that of the most reactive site that was found, however scarce, so a face with few such sites can seem as reactive as one with many. Steps, grain boundaries, dirt, later reactions, the precursor's decomposition in the gas and the growth of nuclei are left out, so a ratio of first steps' rates isn't a film's selectivity."], "members": [{"member": "Cu₂O(100) with 5.6 bridging OH per nm² (a model of copper's native oxide)", "note": "By r²SCAN+rVV10, on oxidised Cu the precursor is taken up by reacting (O–H* + Mo(NtBu)₂(NMe₂)₂ → O–Mo(NtBu)₂(NMe₂)* + HNMe₂), at about 10^3 s⁻¹. On SiO₂ the precursor is taken up by reacting (O–H* + Mo(NtBu)₂(NMe₂)₂ → O–Mo(NtBu)₂(NMe₂)* + HNMe₂), at about 10^4 s⁻¹. On SiO₂ DFT didn't search for a barrier on the way to that path's start, so the rate may be too high. Its calculated uptake is within tenfold on the two by r²SCAN+rVV10, optB88-vdW and HSE06-D3(BJ), but at least tenfold faster on SiO₂ by rev-vdW-DF2. It's over 1 s⁻¹ on both by r²SCAN+rVV10, optB88-vdW and HSE06-D3(BJ).", "r²SCAN+rVV10": -0.6, "rev-vdW-DF2": -4.2, "optB88-vdW": -0.9, "HSE06-D3(BJ)": -0.3}, {"member": "Si(100)-(2×1), with one H on each dimer atom", "note": "By r²SCAN+rVV10, on H-terminated Si the precursor is taken up by reacting (Si–H* + Mo(NtBu)₂(NMe₂)₂ → Si–Mo(NtBu)₂(NMe₂)* + HNMe₂), at about 10^-2 s⁻¹, or at very roughly 10^0 s⁻¹ if the product of another path (Mo(NtBu)₂(NMe₂)₂ → MoC₁₂H₃₀N₄(H)*, with what it took from the face in brackets), which can fall back, is used up at once. On H-terminated Si part of that reaction's way has no calculated top, so the rate may be too high. On SiO₂ the precursor is taken up by reacting (O–H* + Mo(NtBu)₂(NMe₂)₂ → O–Mo(NtBu)₂(NMe₂)* + HNMe₂), at about 10^4 s⁻¹. On SiO₂ DFT didn't search for a barrier on the way to that path's start, so the rate may be too high. Its calculated uptake is at least tenfold faster on SiO₂ by all 5 methods. Its reaction on H-terminated Si has these doubts. Its saddle is that of one stage of the reaction, and wasn't joined to the reactants and the product, so a higher one may lie on the way. Our H-terminated Si(100) is taken to keep all its H, but a dimer's loss of H₂ costs only 2.2 eV on average in r²SCAN+rVV10. So a hot face has some bare dimers, whose reactions are left out, and can outweigh those that are given.", "rev-vdW-DF2": -5.9}, {"member": "TiN(111), with a full layer of O in the places of the next N, and H on one O in three", "note": "By r²SCAN+rVV10, on oxidised TiN the precursor is taken up by reacting (O–H* + Mo(NtBu)₂(NMe₂)₂ → O–Mo(NtBu)₂(NMe₂)* + HNMe₂, with further changes of bonds), at about 10^4 s⁻¹. On oxidised TiN DFT didn't search for a barrier on the way to that path's start, so the rate may be too high. On SiO₂ the precursor is taken up by reacting (O–H* + Mo(NtBu)₂(NMe₂)₂ → O–Mo(NtBu)₂(NMe₂)* + HNMe₂), at about 10^4 s⁻¹. On SiO₂ DFT didn't search for a barrier on the way to that path's start, so the rate may be too high. Its calculated uptake is within tenfold on the two by all 3 methods. It's over 1 s⁻¹ on both by all 3 methods. Its binding on oxidised TiN has these doubts. No result was reached for addition of the face's O–H to its tert-butylimido ligand, which might be fast. Its reaction on oxidised TiN has these doubts. Bonds other than its own changed too, and the energies include that. Our oxidised TiN ends in a closed, ordered layer, in which each O is bonded to three Ti, with no terminal OH or open Ti. In r²SCAN+rVV10 at 250 °C, eight inhibitors reacted 3 to 26 decades more slowly on it than on our amorphous TiO₂, so a real, disordered oxide on TiN may be far more reactive.", "r²SCAN+rVV10": 0.0, "rev-vdW-DF2": 0.0, "optB88-vdW": 0.0}, {"member": "a disordered RuO₂ layer on Ru(0001), with 3.8 OH per nm² (a model of ruthenium's native oxide)", "note": "By r²SCAN+rVV10, on oxidised Ru the precursor binds by 3.5 eV and stays, and is assumed to be taken up at every collision, which is an upper limit, as any barrier on its way in is left out. On SiO₂ the precursor is taken up by reacting (O–H* + Mo(NtBu)₂(NMe₂)₂ → O–Mo(NtBu)₂(NMe₂)* + HNMe₂), at about 10^4 s⁻¹. On SiO₂ DFT didn't search for a barrier on the way to that path's start, so the rate may be too high. Its calculated uptake is within tenfold on the two by all 3 methods. It's over 1 s⁻¹ on both by all 3 methods. Its binding on oxidised Ru has these doubts. In r²SCAN+rVV10 the sizes of the face's moments grow by 3 μB in all under the bound molecule, and the binding includes that change.", "r²SCAN+rVV10": 0.0, "rev-vdW-DF2": 0.0, "optB88-vdW": 0.0}, {"member": "amorphous MoO₃ with 4.1 OH per nm² (a model of molybdenum's native oxide)", "note": "By r²SCAN+rVV10, on oxidised Mo the precursor is taken up by reacting (O–H* + Mo(NtBu)₂(NMe₂)₂ → O–Mo(NtBu)₂(NMe₂)* + HNMe₂), at about 10^4 s⁻¹. On oxidised Mo DFT didn't search for a barrier on the way to that path's start, so the rate may be too high. On SiO₂ the precursor is taken up by reacting (O–H* + Mo(NtBu)₂(NMe₂)₂ → O–Mo(NtBu)₂(NMe₂)* + HNMe₂), at about 10^4 s⁻¹. On SiO₂ DFT didn't search for a barrier on the way to that path's start, so the rate may be too high. Its calculated uptake is within tenfold on the two by all 4 methods. It's over 1 s⁻¹ on both by all 4 methods. Its binding on oxidised Mo has these doubts. In r²SCAN+rVV10 both the bound molecule and the face have gained spin, so an electron has probably moved between them, and the binding includes that. The bound molecule is an ion, with a Bader charge of +1.0 e and no bond to the face. D3's coefficients for Mo switch near these structures, by a step of about 0.18 eV for each such atom, so HSE06-D3(BJ)'s values are less sure.", "r²SCAN+rVV10": 0.0, "rev-vdW-DF2": 0.0, "optB88-vdW": 0.0, "HSE06-D3(BJ)": 0.0}, {"member": "amorphous Si₃N₄ with 4.3 NH₂ and 4.3 NH per nm²", "note": "By r²SCAN+rVV10, on Si₃N₄ the precursor is taken up by reacting (N–H* + Mo(NtBu)₂(NMe₂)₂ → N–Mo(NtBu)₂(NMe₂)* + HNMe₂), at about 10^-1 s⁻¹. On SiO₂ the precursor is taken up by reacting (O–H* + Mo(NtBu)₂(NMe₂)₂ → O–Mo(NtBu)₂(NMe₂)* + HNMe₂), at about 10^4 s⁻¹. On SiO₂ DFT didn't search for a barrier on the way to that path's start, so the rate may be too high. Its calculated uptake is at least tenfold faster on SiO₂ by all 5 methods. It's over 1 s⁻¹ on both by optB88-vdW.", "r²SCAN+rVV10": -5.5, "rev-vdW-DF2": -7.3, "optB88-vdW": -4.0, "HSE06-D3(BJ)": -4.7, "ωB97M-V": -5.4}, {"member": "amorphous WO₃ with 4.1 OH per nm² (a model of tungsten's native oxide)", "note": "By r²SCAN+rVV10, on oxidised W the precursor is taken up by reacting (O–H* + Mo(NtBu)₂(NMe₂)₂ → O–Mo(NtBu)₂(NMe₂)* + HNMe₂), at about 10^4 s⁻¹. On oxidised W DFT didn't search for a barrier on the way to that path's start, so the rate may be too high. On SiO₂ the precursor is taken up by reacting (O–H* + Mo(NtBu)₂(NMe₂)₂ → O–Mo(NtBu)₂(NMe₂)* + HNMe₂), at about 10^4 s⁻¹. On SiO₂ DFT didn't search for a barrier on the way to that path's start, so the rate may be too high. Its calculated uptake is within tenfold on the two by all 4 methods. It's over 1 s⁻¹ on both by all 4 methods. Its binding on oxidised W has these doubts. D3's coefficients for W switch near these structures, by a step of about 0.13 eV for each such atom, so HSE06-D3(BJ)'s values are less sure. Its reaction on oxidised W has these doubts. Bonds other than its own changed too, and the energies include that.", "r²SCAN+rVV10": 0.0, "rev-vdW-DF2": 0.0, "optB88-vdW": 0.0, "HSE06-D3(BJ)": 0.0}, {"member": "bare C54-TiSi₂(001)", "note": "By r²SCAN+rVV10, on TiSi₂(001) the precursor binds by 3.8 eV and stays, and is assumed to be taken up at every collision, which is an upper limit, as any barrier on its way in is left out. On TiSi₂(001) its bound state already has a bond far longer than in the gas, and so is partly reacted. On TiSi₂(001) the face has to rearrange to reach its bound state. On SiO₂ the precursor is taken up by reacting (O–H* + Mo(NtBu)₂(NMe₂)₂ → O–Mo(NtBu)₂(NMe₂)* + HNMe₂), at about 10^4 s⁻¹. On SiO₂ DFT didn't search for a barrier on the way to that path's start, so the rate may be too high. Its calculated uptake is within tenfold on the two by all 3 methods. It's over 1 s⁻¹ on both by all 3 methods. Its binding on TiSi₂(001) has these doubts. The face has rearranged under the bound molecule, in that 3 of its Si–Si and 2 of its Ti–Si bonds parted. The binding includes that, and no barrier to it was searched for. The bound molecule has a bond far longer than in the gas (Mo–N, by 25%), so it's only loosely called whole.", "r²SCAN+rVV10": 0.0, "rev-vdW-DF2": 0.0, "optB88-vdW": 0.0}, {"member": "bare Co(0001)", "note": "By r²SCAN+rVV10, on Co(0001) the precursor binds by 2.8 eV and stays, and is assumed to be taken up at every collision, which is an upper limit, as any barrier on its way in is left out. On SiO₂ the precursor is taken up by reacting (O–H* + Mo(NtBu)₂(NMe₂)₂ → O–Mo(NtBu)₂(NMe₂)* + HNMe₂), at about 10^4 s⁻¹. On SiO₂ DFT didn't search for a barrier on the way to that path's start, so the rate may be too high. Its calculated uptake is within tenfold on the two by all 3 methods. It's over 1 s⁻¹ on both by all 3 methods.", "r²SCAN+rVV10": 0.0, "rev-vdW-DF2": 0.0, "optB88-vdW": 0.0}, {"member": "bare Cu(111)", "note": "By r²SCAN+rVV10, on Cu(111) the precursor is taken up by reacting (Mo(NtBu)₂(NMe₂)₂ → Mo(NtBu)₂(NMe₂)* + NMe₂*), at about 10^4 s⁻¹. On SiO₂ the precursor is taken up by reacting (O–H* + Mo(NtBu)₂(NMe₂)₂ → O–Mo(NtBu)₂(NMe₂)* + HNMe₂), at about 10^4 s⁻¹. On SiO₂ DFT didn't search for a barrier on the way to that path's start, so the rate may be too high. Its calculated uptake is within tenfold on the two by r²SCAN+rVV10, but at least tenfold faster on SiO₂ by rev-vdW-DF2 and optB88-vdW. It's over 1 s⁻¹ on both by r²SCAN+rVV10 and optB88-vdW. Its reaction on Cu(111) has these doubts. Its reaction energy is that of a lower form of the product, to which no way was calculated.", "r²SCAN+rVV10": 0.0}, {"member": "bare Mo(110)", "note": "By r²SCAN+rVV10, on Mo(110) the precursor binds by 5.3 eV and stays, and is assumed to be taken up at every collision, which is an upper limit, as any barrier on its way in is left out. On SiO₂ the precursor is taken up by reacting (O–H* + Mo(NtBu)₂(NMe₂)₂ → O–Mo(NtBu)₂(NMe₂)* + HNMe₂), at about 10^4 s⁻¹. On SiO₂ DFT didn't search for a barrier on the way to that path's start, so the rate may be too high. Its calculated uptake is within tenfold on the two by all 3 methods. It's over 1 s⁻¹ on both by all 3 methods.", "r²SCAN+rVV10": 0.0, "rev-vdW-DF2": 0.0, "optB88-vdW": 0.0}, {"member": "bare Pt(111)", "note": "By r²SCAN+rVV10, on Pt(111) the precursor binds by 3.8 eV and stays, and is assumed to be taken up at every collision, which is an upper limit, as any barrier on its way in is left out. On SiO₂ the precursor is taken up by reacting (O–H* + Mo(NtBu)₂(NMe₂)₂ → O–Mo(NtBu)₂(NMe₂)* + HNMe₂), at about 10^4 s⁻¹. On SiO₂ DFT didn't search for a barrier on the way to that path's start, so the rate may be too high. Its calculated uptake is within tenfold on the two by all 3 methods. It's over 1 s⁻¹ on both by all 3 methods. Its binding on Pt(111) has these doubts. The program warned of the electronic state or energy of the bound molecule (unconfirmed nonmagnetic state).", "r²SCAN+rVV10": 0.0, "rev-vdW-DF2": 0.0, "optB88-vdW": 0.0}, {"member": "bare TiN(100)", "note": "By r²SCAN+rVV10, on TiN(100) the precursor binds by 4.4 eV and stays, and is assumed to be taken up at every collision, which is an upper limit, as any barrier on its way in is left out. On SiO₂ the precursor is taken up by reacting (O–H* + Mo(NtBu)₂(NMe₂)₂ → O–Mo(NtBu)₂(NMe₂)* + HNMe₂), at about 10^4 s⁻¹. On SiO₂ DFT didn't search for a barrier on the way to that path's start, so the rate may be too high. Its calculated uptake is within tenfold on the two by all 3 methods. It's over 1 s⁻¹ on both by all 3 methods.", "r²SCAN+rVV10": 0.0, "rev-vdW-DF2": 0.0, "optB88-vdW": 0.0}, {"member": "bare cubic TaN(100), distorted", "note": "By r²SCAN+rVV10, on TaN(100) the precursor binds by 6.7 eV and stays, and is assumed to be taken up at every collision, which is an upper limit, as any barrier on its way in is left out. On TaN(100) its bound state already has a bond far longer than in the gas, and so is partly reacted. On SiO₂ the precursor is taken up by reacting (O–H* + Mo(NtBu)₂(NMe₂)₂ → O–Mo(NtBu)₂(NMe₂)* + HNMe₂), at about 10^4 s⁻¹. On SiO₂ DFT didn't search for a barrier on the way to that path's start, so the rate may be too high. Its calculated uptake is within tenfold on the two by all 3 methods. It's over 1 s⁻¹ on both by all 3 methods. Its binding on TaN(100) has these doubts. The bound molecule has a bond far longer than in the gas (Mo–N, by 25%), so it's only loosely called whole. The single point of the bound molecule has a force of 0.09 eV/Å, where the run that made its structure had 0.02. That run had no spin, and the single point has moments. Our TaN(100) has only three planes, which may be too few. ", "r²SCAN+rVV10": 0.0, "rev-vdW-DF2": 0.0, "optB88-vdW": 0.0}, {"member": "wurtzite CoO(0001) with 5.7 bridging OH per nm² (a model of cobalt's native oxide)", "note": "By r²SCAN+rVV10, on oxidised Co the precursor is taken up by reacting (O–H* + Mo(NtBu)₂(NMe₂)₂ → O–Mo(NtBu)₂(NMe₂)* + HNMe₂), at about 10^4 s⁻¹. On SiO₂ the precursor is taken up by reacting (O–H* + Mo(NtBu)₂(NMe₂)₂ → O–Mo(NtBu)₂(NMe₂)* + HNMe₂), at about 10^4 s⁻¹. On SiO₂ DFT didn't search for a barrier on the way to that path's start, so the rate may be too high. Its calculated uptake is within tenfold on the two by all 4 methods. It's over 1 s⁻¹ on both by all 4 methods. Its binding on oxidised Co has these doubts. D3's coefficients for Mo switch near these structures, by a step of about 0.13 eV for each such atom, so HSE06-D3(BJ)'s values are less sure. On the cobalt oxide, rev-vdW-DF2 and optB88-vdW nearly close the slab's gap (to 0.1 and 0.2 eV, against 0.9 in r²SCAN+rVV10 and 2.6 in HSE06-D3(BJ)), so their values there deserve less trust. For two layers' loss by heat they put the products 0.4 to 1.1 eV (18 to 36%) below r²SCAN+rVV10's, where HSE06-D3(BJ) put them 0.3 eV above.", "r²SCAN+rVV10": 0.0, "rev-vdW-DF2": 0.0, "optB88-vdW": 0.0, "HSE06-D3(BJ)": 0.0}]}, {"quantity": "the precursor's binding energy on the first clean surface less that on the second, in eV, which is negative where the first binds it more strongly", "methods_and_checks": ["Plane-wave PAW DFT, on periodic slabs. Learned potentials quenched any glass and proposed the poses and paths, and r²SCAN+rVV10 refined the lowest, so it gives the structures, bond lengths and charges. The other functionals' energies are single points on those structures, with hybrids only where the slab has a gap. A lower pose or path may exist, and only a few sorts of first reaction were searched. This method's transition states missed our check against measurements: r²SCAN+rVV10 put 18 of 19, mostly of small molecules on silicon and metals, lower against the gas than experiments do, and was off by 0.38 eV on average (76% of their mean size, or 3.7 decades in a rate at 250 °C), and rev-vdW-DF2 by 0.30 eV (59%). A second check judged r²SCAN+rVV10's mean errors by pass marks that we fixed beforehand. Its measurements are mostly of small molecules, and its desorptions mostly of weakly bound ones, near 200 K. The 55 free-energy barriers to desorption from metals were 22% off, mostly too high, which passes, but is no better than guessing one value for all (rev-vdW-DF2 was 30% off, mostly too low, and misses). Without Au and Ag r²SCAN+rVV10's error is 32%, which would miss. The 31 on bare oxides and graphite were 18% off, which passes (rev-vdW-DF2 was 29% off, and misses). The 20 prefactors of desorption were 1.5 decades off, mostly too high, which only just passes, but is no better than guessing one value for all. The 16 free-energy barriers to a first reaction on metals were 26% off, mostly too low, which misses (rev-vdW-DF2 was 26% off, mostly too low, and misses). The 14 free-energy barriers to a layer's decomposition on metals were 51% off, mostly too high, which misses, and is no better than guessing one value for all (rev-vdW-DF2 was 50% off, and misses). The worst was four times too high, in a perfect layer that left its fragments no free site, and 3 more layers gave no value. The 10 chances that a precursor reacts at a collision were 4.2 decades off, too high in 8, which misses, and is no better than guessing one value for all (rev-vdW-DF2 was 4.0 decades off, too high in 8, and misses). About half of those references are our estimates from the dose that saturates a face, whereas the calculation is for its best site. The 12 chances that H₂ or CH₄ reacts at a collision with a metal were 1.6 decades off, too high in 12, which passes (rev-vdW-DF2 was 1.0 decades off, too high in 10, and passes). The 43 full layers' densities were 27% off, which misses. On metals the outcome was right for 42 of 43 molecules that react on heating, and 18 of 27 that leave whole, which misses. Another 5 of its slowest cases hadn't ended. No rate was checked for a precursor of Mo, Ru or Hf, on a native oxide, or for any precursor on a layer. These are calculated steps on ideal slabs, and no forecast of whether or where a film grows, even where the methods agree. A rule that we built on such steps called 22 of 50 published cases of selective deposition rightly (44%), where always saying “no selectivity” gets 25."], "members": [{"member": "Cu₂O(100) with 5.6 bridging OH per nm² (a model of copper's native oxide)", "r²SCAN+rVV10": 0.02, "rev-vdW-DF2": 0.21, "optB88-vdW": 0.21, "HSE06-D3(BJ)": -0.03}, {"member": "Si(100)-(2×1), with one H on each dimer atom", "note": "Our H-terminated Si(100) is taken to keep all its H, but a dimer's loss of H₂ costs only 2.2 eV on average in r²SCAN+rVV10. So a hot face has some bare dimers, whose reactions are left out, and can outweigh those that are given.", "r²SCAN+rVV10": 0.68, "rev-vdW-DF2": 0.61, "optB88-vdW": 0.72, "HSE06-D3(BJ)": 0.59, "ωB97M-V": 0.47}, {"member": "TiN(111), with a full layer of O in the places of the next N, and H on one O in three", "note": "Its binding on oxidised TiN has these doubts. No result was reached for addition of the face's O–H to its tert-butylimido ligand, which might be fast. Our oxidised TiN ends in a closed, ordered layer, in which each O is bonded to three Ti, with no terminal OH or open Ti. In r²SCAN+rVV10 at 250 °C, eight inhibitors reacted 3 to 26 decades more slowly on it than on our amorphous TiO₂, so a real, disordered oxide on TiN may be far more reactive.", "r²SCAN+rVV10": -0.05, "rev-vdW-DF2": 0.05, "optB88-vdW": 0.06}, {"member": "a disordered RuO₂ layer on Ru(0001), with 3.8 OH per nm² (a model of ruthenium's native oxide)", "note": "Its binding on oxidised Ru has these doubts. In r²SCAN+rVV10 the sizes of the face's moments grow by 3 μB in all under the bound molecule, and the binding includes that change.", "r²SCAN+rVV10": -2.14, "rev-vdW-DF2": -1.47, "optB88-vdW": -1.52}, {"member": "amorphous MoO₃ with 4.1 OH per nm² (a model of molybdenum's native oxide)", "note": "Its binding on oxidised Mo has these doubts. In r²SCAN+rVV10 both the bound molecule and the face have gained spin, so an electron has probably moved between them, and the binding includes that. The bound molecule is an ion, with a Bader charge of +1.0 e and no bond to the face. D3's coefficients for Mo switch near these structures, by a step of about 0.18 eV for each such atom, so HSE06-D3(BJ)'s values are less sure.", "r²SCAN+rVV10": -0.28, "rev-vdW-DF2": 0.0, "optB88-vdW": -0.15, "HSE06-D3(BJ)": -0.33}, {"member": "amorphous Si₃N₄ with 4.3 NH₂ and 4.3 NH per nm²", "r²SCAN+rVV10": 0.25, "rev-vdW-DF2": 0.31, "optB88-vdW": 0.3, "HSE06-D3(BJ)": 0.21, "ωB97M-V": 0.09}, {"member": "amorphous WO₃ with 4.1 OH per nm² (a model of tungsten's native oxide)", "note": "Its binding on oxidised W has these doubts. D3's coefficients for W switch near these structures, by a step of about 0.13 eV for each such atom, so HSE06-D3(BJ)'s values are less sure.", "r²SCAN+rVV10": -0.17, "rev-vdW-DF2": 0.05, "optB88-vdW": -0.09, "HSE06-D3(BJ)": 0.13}, {"member": "bare C54-TiSi₂(001)", "note": "Its binding on TiSi₂(001) has these doubts. The face has rearranged under the bound molecule, in that 3 of its Si–Si and 2 of its Ti–Si bonds parted. The binding includes that, and no barrier to it was searched for. The bound molecule has a bond far longer than in the gas (Mo–N, by 25%), so it's only loosely called whole.", "r²SCAN+rVV10": -2.4, "rev-vdW-DF2": -2.15, "optB88-vdW": -2.02}, {"member": "bare Co(0001)", "r²SCAN+rVV10": -1.48, "rev-vdW-DF2": -0.95, "optB88-vdW": -0.73}, {"member": "bare Cu(111)", "r²SCAN+rVV10": -0.6, "rev-vdW-DF2": 0.0, "optB88-vdW": 0.17}, {"member": "bare Mo(110)", "r²SCAN+rVV10": -3.94, "rev-vdW-DF2": -3.42, "optB88-vdW": -3.05}, {"member": "bare Pt(111)", "note": "Its binding on Pt(111) has these doubts. The program warned of the electronic state or energy of the bound molecule (unconfirmed nonmagnetic state).", "r²SCAN+rVV10": -2.49, "rev-vdW-DF2": -1.73, "optB88-vdW": -1.52}, {"member": "bare TiN(100)", "r²SCAN+rVV10": -3.02, "rev-vdW-DF2": -2.27, "optB88-vdW": -2.34}, {"member": "bare cubic TaN(100), distorted", "note": "Its binding on TaN(100) has these doubts. The bound molecule has a bond far longer than in the gas (Mo–N, by 25%), so it's only loosely called whole. The single point of the bound molecule has a force of 0.09 eV/Å, where the run that made its structure had 0.02. That run had no spin, and the single point has moments. Our TaN(100) has only three planes, which may be too few. ", "r²SCAN+rVV10": -5.33, "rev-vdW-DF2": -4.42, "optB88-vdW": -4.45}, {"member": "wurtzite CoO(0001) with 5.7 bridging OH per nm² (a model of cobalt's native oxide)", "note": "Its binding on oxidised Co has these doubts. D3's coefficients for Mo switch near these structures, by a step of about 0.13 eV for each such atom, so HSE06-D3(BJ)'s values are less sure. On the cobalt oxide, rev-vdW-DF2 and optB88-vdW nearly close the slab's gap (to 0.1 and 0.2 eV, against 0.9 in r²SCAN+rVV10 and 2.6 in HSE06-D3(BJ)), so their values there deserve less trust. For two layers' loss by heat they put the products 0.4 to 1.1 eV (18 to 36%) below r²SCAN+rVV10's, where HSE06-D3(BJ) put them 0.3 eV above.", "r²SCAN+rVV10": -0.57, "rev-vdW-DF2": -0.18, "optB88-vdW": -0.21, "HSE06-D3(BJ)": -0.21}]}]}